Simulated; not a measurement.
{"formula": "KCeP4O12", "space_group": "P2_1", "property": "magnetic ground state among collinear orders", "method": {"name": "r²SCAN+U (U = 1 eV on Ce)", "program": "dft", "known_error": "On oxides and halides of Ce and uranium we have tested it on only two measured magnets, which are too few to give its error."}, "notes": ["The moments are spins alone, and a site's is that within a sphere whose radius is about 0.4 of its atom's shortest bond.", "This is the lowest state found from 11 collinear starts.", "The electrons with a U may settle in several states, and this is the lowest that a search found in this cell. The moment on Ce is the spin alone, without the orbital moment, which opposes the spin and is usually larger.", "In our tests on UO₂, CeO₂ and CeF₃, the gap in r²SCAN+U was about 1 to 3 eV too narrow (against the measured gaps in Chen and Kaltsoyannis, J. Phys. Chem. C 126, 11426, 2022; Lukens et al., Chemical Science, 2023; and Itoh et al., Journal of Luminescence, 2009)."], "caution": "Some of these results are doubtful; see the notes after them.", "structure": {"cell": {"a": 7.316, "b": 8.547, "c": 8.06, "beta": 91.94}, "sites": [["K", "2a", 0.2304, 0.0027, 0.2797], ["Ce", "2a", 0.2658, 0.6853, 0.7592], ["P", "2a", 0.0665, 0.0628, 0.8984], ["P", "2a", 0.1216, 0.4316, 0.3978], ["P", "2a", 0.3981, 0.2618, 0.8934], ["P", "2a", 0.4993, 0.0374, 0.6193], ["O", "2a", 0.0384, 0.2786, 0.3503], ["O", "2a", 0.0437, 0.5662, 0.2758], ["O", "2a", 0.0625, 0.5959, 0.9666], ["O", "2a", 0.1086, 0.4888, 0.5711], ["O", "2a", 0.1843, 0.9225, 0.925], ["O", "2a", 0.1877, 0.2155, 0.8676], ["O", "2a", 0.3309, 0.9394, 0.6115], ["O", "2a", 0.3306, 0.424, 0.3467], ["O", "2a", 0.4189, 0.4203, 0.8208], ["O", "2a", 0.4584, 0.2324, 0.0694], ["O", "2a", 0.4691, 0.6397, 0.5269], ["O", "2a", 0.4901, 0.638, 0.2139]], "relaxed_in": "r²SCAN+U (U = 1 eV on Ce)", "starting_structure": "a calculated one from the Materials Project"}, "values": {"magnetic_order": "ferromagnetic", "kind_of_order_is_decided_in_this_method": false, "net_moment_μB_per_formula_unit": 1.0, "magnetisation_T": 0.046, "site_moments_μB": {"Ce": 0.95}}, "ground_state": {"method": "r²SCAN+U", "program": "dft", "energy_above_hull_meV_per_atom": 0}, "notes_on_the_results": {"notes": ["The lowest orders that were compared lie within 1 meV per magnetic atom of each other, so in this method the crystal would order only below about 10 K, if at all, unless other pairs of spins couple more strongly.", "The magnetic order is undecided, since the lowest states are too close to rank with confidence. One of them has opposed spins and no net moment, and the values are for another."]}}